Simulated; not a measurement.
{"formula": "TaNb2Pd", "space_group": "Cmmm", "property": "orbital make-up of the electronic states", "method": {"name": "r²SCAN, with Löwdin's projections of the states", "program": "our DFT code", "known_error": "In our tests on 61 crystals, our DFT code and VASP agreed within 0.05 eV on a centre and 1 point on a share nine times in ten, but another choice of orbitals often changes a share by 10 to 60% of itself, and typically moves a centre by 0.1 eV, or by 0.3 for an early metal's d and 0.7 for a metal's p."}, "notes": ["Our DFT code projects the states on free atoms' orbitals, made orthogonal by Löwdin's method, and our own script averages over energy, so counts and shares are approximate.", "A shell's centre is the mean energy of the middle 80% of its filled states, over all its element's atoms, and its marks are the means around their 10% and 90% points. Its count includes its share of the bonds, so a formally empty shell has one too.", "Energies are from the Fermi level, and states are counted down to −12 eV, or −17 for Ta 5d and Nb 4d. A shell may have gaps between its marks, so its centre is a mean and needn't be a level. Weight in a distant band can pull a mark far out, and the centre too.", "Densities of states are of both spins, and are converged to about 5%, except beside narrow peaks and in dips. Those at the Fermi level are averaged over about 0.1 eV, so beside a steep edge they take in its tail.", "The rest of the states lies in shells that aren't named, such as most elements' outer s, or in no orbital, as between the atoms. Most metals' empty p shells aren't projected on, so their neighbours' counts and shares take in part of that weight.", "These states are calculated without spin–orbit coupling, which would split Ta 5d."], "structure": {"cell": {"a": 3.428, "b": 4.427, "c": 9.016}, "sites": [["Ta", "2a", 0, 0, 0], ["Nb", "4l", 0, 0.5, 0.2591], ["Pd", "2d", 0, 0, 0.5]], "relaxed_in": "r²SCAN", "starting_structure": "a calculated one, made by putting other elements into a structure from the Materials Project or the Crystallography Open Database and relaxing it with the learned potential PET-OMat"}, "values": {"filled_shells": {"Ta 5d": {"electrons_per_atom": 4.0, "centre_eV": -1.74, "lower_mark_eV": -3.5, "upper_mark_eV": -0.4}, "Nb 4d": {"electrons_per_atom": 4.2, "centre_eV": -1.92, "lower_mark_eV": -4.3, "upper_mark_eV": -0.4}, "Pd 4d": {"electrons_per_atom": 9.2, "centre_eV": -3.44, "lower_mark_eV": -4.8, "upper_mark_eV": -1.4}}, "states_at_the_fermi_level_per_eV_per_atom": 0.81, "mean_states_per_eV_per_atom_in_ranges_from_the_fermi_level": {"−1.5 to 0 eV": 1.2, "−0.3 to 0 eV": 1.05, "0 to 0.3 eV": 0.69, "0 to 1.5 eV": 0.64}, "shares_at_the_fermi_level_percent": {"Nb 4d": 54, "Ta 5d": 21, "Pd 4d": 8, "the rest": 16}, "states_at_the_fermi_level_per_eV_per_atom_of_its_element": {"Ta 5d": 0.68, "Nb 4d": 0.88, "Pd 4d": 0.27}}, "ground_state": {"method": "r²SCAN", "program": "our DFT code", "energy_above_hull_meV_per_atom": 27, "magnetic_order": "none"}, "notes_on_the_results": {"notes": ["Within 1.5 eV of the Fermi level the density of states, per eV and atom and averaged over about 0.1 eV, is highest (1.38) at −0.75 eV. Within 1.5 eV of the Fermi level it is lowest (0.57) at +0.40 eV."]}, "run_times": {"this_property": ["Our DFT code, r²SCAN single point with density of states (4 atoms, 676 k-points, 4,608-point k-mesh for the density of states): 33 s on 4 vCPUs (AMD EPYC)."]}}